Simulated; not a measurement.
{"formula": "Mg3Cd", "space_group": "P6_3/mmc", "property": "electric field gradients and quadrupole couplings", "method": {"name": "r²SCAN", "program": "dft", "known_error": "In our tests on 74 crystals, 83 quadrupole couplings of various elements lay typically 10% from the measured ones, and within 25% four times in five, though small ones can be far off."}, "notes": ["The gradients are for atoms at rest. Vzz is the tensor's principal value of largest size. A coupling is the size of eQVzz/h, for the isotope's tabulated quadrupole moment Q (Stone, IAEA, INDC(NDS)-0833, 2021)."], "caution": "Some of these results are doubtful; see the notes after them.", "values": {"sites": {"Mg": {"Vzz_1e21_V_per_m2": 0.18, "asymmetry": 0.68, "Vzz_axis": "at right angles to c (towards a neighbouring Cd)", "isotope": "25Mg", "quadrupole_coupling_size_MHz": 0.883, "highest_NQR_line_MHz": 0.247}, "Cd": {"Vzz_1e21_V_per_m2": -1.57, "asymmetry": 0.0}}}, "structure": {"cell": {"a": 6.295, "c": 4.978}, "sites": [["Mg", "6h", 0.8314, 0.6628, 0.25], ["Cd", "2c", "1/3", "2/3", 0.25]], "relaxed_in": "r²SCAN", "starting_structure": "a calculated one from the Materials Project"}, "ground_state": {"method": "r²SCAN", "program": "dft", "energy_above_hull_meV_per_atom": 0, "magnetic_order": "none"}, "notes_on_the_results": {"notes": ["At Mg, a coarser mesh of k-points changes the gradient by 9%.", "At Cd, a coarser mesh of k-points may change the gradient by up to a quarter, or by 0.04 × 10²¹ V/m² where it is small."]}, "run_times": {"this_property": ["r²SCAN single point with electric field gradients (8 atoms, 2,873 k-points): 5 s on 16 vCPUs (AMD EPYC).", "r²SCAN single point with electric field gradients (8 atoms, 1,300 k-points): 12 s on 4 vCPUs (AMD EPYC).", "Together these used 2.1 vCPU-minutes."]}}